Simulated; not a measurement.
{"formula": "Na2Cu2Si4O11·2H2O", "space_group": "P-1", "property": "band gap and magnetic moments under pressure", "method": {"name": "r²SCAN, from cells of slightly less and more volume with the shape and atoms relaxed, at 0 K", "program": "dft", "known_error": "In our tests of r²SCAN on nine mostly stiff crystals without moments, the gap's dE/d ln V was on average 1.0 eV from the measured one and its dE/dP 7 meV per GPa, though a soft crystal's error per GPa can be many times that, and those tests say nothing of a magnet's slopes."}, "notes": ["The remaining notes are on the crystal's structure and ground state.", "r²SCAN can choose the wrong magnetic order, or give one to a crystal that really has none."], "caution": "Some of these results are doubtful; see the notes after them.", "values": {"gap_slope_with_pressure_meV_per_GPa": 10.4, "gap_slope_with_log_volume_eV": -0.69, "least_direct_gap_slope_with_log_volume_eV": -0.62, "log_moment_slope_with_log_volume": -0.01, "hydrostatic_bulk_modulus_GPa": 66.1}, "structure": {"cell": {"a": 5.213, "b": 6.387, "c": 8.583, "alpha": 101.34, "beta": 94.08, "gamma": 102.82}, "sites": [["Na", "2i", 0.1418, 0.6375, 0.2992], ["Cu", "2i", 0.2976, 0.1145, 0.5707], ["H", "2i", 0.3422, 0.7511, 0.0031], ["H", "2i", 0.4139, 0.2878, 0.9074], ["Si", "2i", 0.0342, 0.1185, 0.1877], ["Si", "2i", 0.3846, 0.6625, 0.6678], ["O", "1a", 0, 0, 0], ["O", "2i", 0.01, 0.0487, 0.6962], ["O", "2i", 0.1813, 0.7274, 0.8006], ["O", "2i", 0.2643, 0.4103, 0.5864], ["O", "2i", 0.325, 0.2923, 0.2273], ["O", "2i", 0.3918, 0.8285, 0.5456], ["O", "2i", 0.4134, 0.7376, 0.1077]], "relaxed_in": "r²SCAN", "starting_structure": "a measured one from the Crystallography Open Database"}, "ground_state": {"method": "r²SCAN", "program": "dft", "energy_above_hull_meV_per_atom": 18, "band_gap_eV": 2.01, "magnetic_order": "antiferromagnetic"}, "notes_on_the_results": {"notes": ["With 2% less and more volume (steps of 0.02 in ln V), and the shape and atoms relaxed, in the same magnetic order, the pressure changes by +1.42 and −1.23 GPa, which is a bulk modulus of 66.1 GPa. Each 1% of volume changes a by 0.20%, b by 0.26% and c by 0.56%, and the angles too.", "The r²SCAN gap changes by +13 meV when squeezed and by −14 meV when stretched, so dE/d ln V is −0.69 eV and dE/dP is 10.4 meV per GPa.", "The least direct gap changes by +12 meV when squeezed and by −13 meV when stretched, so its dE/d ln V is −0.62 eV and its dE/dP is 9.4 meV per GPa.", "The integral of the spin density's size, which is 0.08 μB per atom, changes by +0.01% when squeezed and by −0.02% when stretched, so d ln m/d ln V is −0.01.", "A slope of under 1 eV in the volume is within the method's error, so even its sign is unsure.", "The remaining notes are on the crystal's structure and ground state.", "Without a U, the gap in r²SCAN of a compound with moments on an open d shell can be several times too narrow."]}, "run_times": {"this_property": ["r²SCAN relaxation in a fixed cell, 11 runs (50 atoms, 84 k-points, spin-polarised): from 1.8 min (2 steps) to 4.2 min (7 steps) on 16 vCPUs, summing to 35 min.", "r²SCAN single point with band energies, 3 runs (50 atoms, 84 k-points, bands at 45 k-points, spin-polarised): 68 to 82 s each on 16 vCPUs, summing to 3.8 min.", "Together these used 10 vCPU-hours."]}}